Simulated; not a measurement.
{"formula": "Ti3V5O16", "space_group": "Cm", "property": "electric field gradients and quadrupole couplings", "method": {"name": "r²SCAN+U (U = 1.4 eV on Ti and 1 eV on V)", "program": "dft", "known_error": "In our tests on 74 crystals, none a known magnet or with a U, 83 quadrupole couplings lay typically 10% from the measured ones, but small ones can be far off, and in four salts with nearly degenerate d orbitals Fe's Mössbauer splittings were mostly 1.6 to 3 times too large."}, "notes": ["The gradients are for atoms at rest. Vzz is the tensor's principal value of largest size. A coupling is the size of eQVzz/h, for the isotope's tabulated quadrupole moment Q (Stone, IAEA, INDC(NDS)-0833, 2021). A site's number counts its element's sites in the structure's order.", "The gradients are those of the magnetic state, whose order, uneven filling of the orbitals or slight distortion can give a site a gradient or an asymmetry that the structure's symmetry forbids. Where it makes a site's atoms differ, the largest is given. An NQR line leaves out the hyperfine field of that order, which would split it.", "The remaining notes are on the crystal's structure and ground state.", "r²SCAN+U can choose the wrong magnetic order, or give one to a crystal that really has none.", "A U can give moments to a compound with one d electron that really has none, as it does the metal SrVO₃, and VO₂, whose ions really pair."], "caution": "Some of these results are doubtful; see the notes after them.", "structure": {"cell": {"a": 10.065, "b": 5.903, "c": 8.844, "beta": 90.06}, "sites": [["Ti", "2a", 0, 0, 0], ["Ti", "4b", 0.0727, 0.2489, 0.4904], ["V", "2a", 0.3281, 0, 0.4883], ["V", "2a", 0.4974, 0, 0.2101], ["V", "2a", 0.8193, 0, 0.7108], ["V", "4b", 0.2522, 0.2495, 0.9837], ["O", "2a", 0.1586, 0, 0.3869], ["O", "2a", 0.1657, 0, 0.8862], ["O", "2a", 0.3439, 0, 0.095], ["O", "2a", 0.4938, 0, 0.603], ["O", "2a", 0.6345, 0, 0.3569], ["O", "2a", 0.6857, 0, 0.8599], ["O", "2a", 0.8321, 0, 0.1004], ["O", "2a", 0.989, 0, 0.5984], ["O", "4b", 0.0855, 0.2564, 0.0951], ["O", "4b", 0.2491, 0.2583, 0.5955], ["O", "4b", 0.398, 0.2876, 0.8613], ["O", "4b", 0.4197, 0.2086, 0.3596]], "relaxed_in": "r²SCAN+U (U = 1.4 eV on Ti and 1 eV on V)", "starting_structure": "a calculated one from the Alexandria database"}, "values": {"sites": {"Ti1": {"Vzz_1e21_V_per_m2": -4.24, "asymmetry": 0.81, "isotope": "49Ti", "quadrupole_coupling_size_MHz": 25.4, "highest_NQR_line_MHz": 5.05}, "Ti2": {"Vzz_1e21_V_per_m2": -3.19, "asymmetry": 0.91, "isotope": "49Ti", "quadrupole_coupling_size_MHz": 19.0, "highest_NQR_line_MHz": 3.72}, "V1": {"Vzz_1e21_V_per_m2": 10.5, "asymmetry": 0.12, "Vzz_axis": "at 41° to its shortest bond (to O)", "isotope": "51V", "quadrupole_coupling_size_MHz": 13.2, "highest_NQR_line_MHz": 2.83}, "V2": {"Vzz_1e21_V_per_m2": 3.97, "asymmetry": 0.47, "Vzz_axis": "towards a neighbouring O", "isotope": "51V", "quadrupole_coupling_size_MHz": 4.99, "highest_NQR_line_MHz": 1.05}, "V3": {"Vzz_1e21_V_per_m2": 10.8, "asymmetry": 0.09, "Vzz_axis": "at 82° to its shortest bond (to O)", "isotope": "51V", "quadrupole_coupling_size_MHz": 13.5, "highest_NQR_line_MHz": 2.9}, "V4": {"Vzz_1e21_V_per_m2": 5.79, "asymmetry": 0.68, "Vzz_axis": "towards a neighbouring O", "isotope": "51V", "quadrupole_coupling_size_MHz": 7.28, "highest_NQR_line_MHz": 1.48}, "O1": {"Vzz_1e21_V_per_m2": -1.82, "asymmetry": 0.67, "isotope": "17O", "quadrupole_coupling_size_MHz": 1.13, "highest_NQR_line_MHz": 0.315}, "O2": {"Vzz_1e21_V_per_m2": -1.18, "asymmetry": 0.4, "isotope": "17O", "quadrupole_coupling_size_MHz": 0.731, "highest_NQR_line_MHz": 0.213}, "O3": {"Vzz_1e21_V_per_m2": -2.14, "asymmetry": 0.23, "isotope": "17O", "quadrupole_coupling_size_MHz": 1.32, "highest_NQR_line_MHz": 0.393}, "O4": {"Vzz_1e21_V_per_m2": 2.22, "asymmetry": 0.21, "isotope": "17O", "quadrupole_coupling_size_MHz": 1.37, "highest_NQR_line_MHz": 0.408}, "O5": {"Vzz_1e21_V_per_m2": -1.07, "asymmetry": 0.53, "isotope": "17O", "quadrupole_coupling_size_MHz": 0.664, "highest_NQR_line_MHz": 0.19}, "O6": {"Vzz_1e21_V_per_m2": 0.3, "asymmetry": 0.45, "isotope": "17O", "quadrupole_coupling_size_MHz": 0.187, "highest_NQR_line_MHz": 0.054}, "O7": {"Vzz_1e21_V_per_m2": 1.76, "asymmetry": 0.96, "isotope": "17O", "quadrupole_coupling_size_MHz": 1.09, "highest_NQR_line_MHz": 0.289}, "O8": {"Vzz_1e21_V_per_m2": 2.38, "asymmetry": 0.34, "isotope": "17O", "quadrupole_coupling_size_MHz": 1.47, "highest_NQR_line_MHz": 0.432}, "O9": {"Vzz_1e21_V_per_m2": 2.24, "asymmetry": 0.95, "isotope": "17O", "quadrupole_coupling_size_MHz": 1.39, "highest_NQR_line_MHz": 0.369}, "O10": {"Vzz_1e21_V_per_m2": -2.3, "asymmetry": 1.0, "isotope": "17O", "quadrupole_coupling_size_MHz": 1.42, "highest_NQR_line_MHz": 0.377}, "O11": {"Vzz_1e21_V_per_m2": 0.9, "asymmetry": 0.84, "isotope": "17O", "quadrupole_coupling_size_MHz": 0.558, "highest_NQR_line_MHz": 0.151}, "O12": {"Vzz_1e21_V_per_m2": 1.67, "asymmetry": 0.77, "isotope": "17O", "quadrupole_coupling_size_MHz": 1.03, "highest_NQR_line_MHz": 0.284}}}, "ground_state": {"method": "r²SCAN+U", "program": "dft", "energy_above_hull_meV_per_atom": 120, "magnetic_order": "ferromagnetic"}, "notes_on_the_results": {"notes": ["By Löwdin's projections, V1's d orbitals hold 3.16 electrons, and dxy + dx²−y² − (dxz + dyz)/2 − dz² is +0.55, with z along the axis of Vzz; V3's d orbitals hold 3.11 electrons, and dxy + dx²−y² − (dxz + dyz)/2 − dz² is +0.60, with z along the axis of Vzz; V4's d orbitals hold 3.15 electrons, and dxy + dx²−y² − (dxz + dyz)/2 − dz² is +0.53, with z along the axis of Vzz. These counts move charge from anions to cations, so they compare only between sites with like neighbours, and to about 0.03 electron. A positive imbalance makes Vzz more positive, but uneven p orbitals, which aren't counted, often outweigh it.", "Where the asymmetry is near 1, Vzz's sign and axis say little.", "The remaining notes are on the crystal's structure and ground state.", "Started from a learned potential's guess instead, DFT relaxes the crystal into another form, with space group P1 and 11.05 Å³ per atom, which is 6 meV per atom lower, and which the energy above the hull doesn't count.", "The electrons with a U may settle in several states, and this is the lowest that a search found in this cell."]}, "run_times": {"this_property": ["r²SCAN+U single point with electric field gradients (24 atoms, 180 k-points, spin-polarised): 61 s on 16 vCPUs (AMD EPYC).", "r²SCAN+U single point (24 atoms, 180 k-points, spin-polarised): 1.7 min on 16 vCPUs (AMD EPYC).", "Together these used 44 vCPU-minutes."]}}